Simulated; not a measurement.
{"conductor": "ZrN (rock salt)", "boundary": "Σ43 (335)[1-10] symmetric tilt boundary", "disorientation_deg": 60.8, "series": ["The resistance of grain boundaries in ZrN (rock salt): symmetric tilt about [1-10]", "The resistance of the Σ43 (335)[1-10] symmetric tilt boundary in cubic conductors"], "method": "Landauer transmission at zero bias between two semi-infinite perfect crystals, from plane-wave PAW DFT in our DFT code, in r²SCAN, PBEsol and LAK (the meta-GGA of Lebeda, Aschebrock and Kümmel), all on one structure. The junction's potential comes from a slab of 139 atoms, with about 15 Å or more of each crystal, k-points that span 57 Å or more, Fermi–Dirac occupations at 300 K and no search for lower electronic states. Each crystal's potential comes from a bulk run of its own. The plane waves fade out smoothly around 510 eV in r²SCAN, 480 eV in PBEsol and 570 eV in LAK. The conductance per area, G, is averaged over the electrons' energies at 300 K, with the atoms at rest, and is summed over 343 inequivalent k-points in r²SCAN, on a fixed mesh of 36×36. With G₁ and G₂ the perfect crystals' ballistic conductances, the specific resistance is 1/G − (1/G₁ + 1/G₂)/2, a formula that takes the arriving electrons' directions to be randomised. 1 fΩ m² is 10⁻¹⁵ Ω m². In r²SCAN, PBEsol and LAK we left out the program's second self-consistent run, at 300 K and on refined k-points.", "structure_found_by": "The clean boundary is flat, ordered and at 0 K. 598 trials on interatomic potentials, ranked by the learned potential PET-MAD, proposed its forms, at the crystal's own composition. r²SCAN relaxed the best in a periodic bicrystal, whose boundaries are about 12 Å apart, and this is the lowest that ended soundly, or the simplest that ties with it. It was then set between two perfect crystals at r²SCAN's lattice, which were held at the offset of that bicrystal's grains, and r²SCAN relaxed the 19 Å between them again, in a slab with about 7 Å or more of each.", "tests": "On 15 ordered grain boundaries in 11 conductors, 25 Å of each crystal in the slab changed the resistance by at most 0.5%. Relaxing a region about 10 Å thicker around each of those boundaries changed its resistance by at most 2%. As a second code, SIESTA with TBtrans repeated 200 of our smaller ordered boundaries in PBEsol, on the same structures and by the same formula. Of those, 95 had a guest, and 183 were drawn at random. It gave no result on 2 more. Our DFT code's whole resistance differed from SIESTA's by a median 1.3%, and by at most 20%.", "lab_check": "We found no usable measurement of the resistance of a boundary or fault in such a compound. On elemental metals' clean boundaries this method missed its lab check, as in earlier studies, since real polycrystals resisted up to several times as much.", "results": {"r²SCAN": {"specific_resistance_fOhm_m2": 1.38, "conductance_per_fOhm_m2": 0.4447, "perfect_crystal's_ballistic_conductance_per_fOhm_m2": 1.15, "percent_of_channels_reflected": 61.3, "change_in_the_resistance_on_every_other_k_point_percent": -0.2}, "PBEsol": {"specific_resistance_fOhm_m2": 1.3, "conductance_per_fOhm_m2": 0.4616, "perfect_crystal's_ballistic_conductance_per_fOhm_m2": 1.15, "percent_of_channels_reflected": 60.0, "change_in_the_resistance_on_every_other_k_point_percent": -0.2}, "LAK": {"specific_resistance_fOhm_m2": 1.43, "conductance_per_fOhm_m2": 0.4353, "perfect_crystal's_ballistic_conductance_per_fOhm_m2": 1.15, "percent_of_channels_reflected": 62.1, "change_in_the_resistance_on_every_other_k_point_percent": 0.0}}, "range_across_methods_as_percent_of_their_mean": 9.3, "resistivity_that_one_such_boundary_across_a_line_every_10_nm_would_add_uOhm_cm": {"r²SCAN": 13.8, "PBEsol": 13.0, "LAK": 14.3}, "copper_calculated_likewise": {"boundary": "Σ5 (210)[001] symmetric tilt boundary", "specific_resistance_fOhm_m2": {"r²SCAN": 0.142, "PBEsol": 0.14, "LAK": 0.146}, "this_boundary's_over_that": {"r²SCAN": 9.7, "PBEsol": 9.3, "LAK": 9.8}}, "the_boundary": {"about": "In r²SCAN, for the clean boundary in the periodic bicrystal. A bond joins unlike atoms within 2.87 Å. An atom is disturbed if its neighbours lie, as a root mean square, over a tenth of the shortest bond from their places in either grain.", "lattice_constants_A": [4.586, 4.586, 4.586], "energy_J_m2": 2.296, "excess_volume_A3_per_A2": 0.41, "repeat's_area_A2": 34.5, "the_boundary's_plane_is": "a mirror", "disturbed_atoms_per_nm2": 37.7, "net_bonds_missing_per_nm2": 5.8, "shortest_distances_A": {"bicrystal": {"N–N": 2.48, "N–Zr": 2.11, "Zr–Zr": 2.79}, "bulk": {"N–N": 3.24, "N–Zr": 2.29, "Zr–Zr": 3.24}}}, "its_electrons": {"method": "r²SCAN", "percent_reflected_at_0.15_eV_below_the_Fermi_level_at_it_and_0.15_eV_above": [62, 61, 61]}, "structure": {"repeat_in_the_plane_A": [[3.2427, 0.0, 0.0], [-1.6214, 10.6319, 0.0]], "lower_crystal": {"fills_the_heights_below_A": 2.827, "vectors_A": [[-3.2427, 0.0, 0.0], [-1.6214, -10.6319, 0.0], [-1.6214, -2.7198, 0.6993]], "atoms_A": [["Zr", 1.621, 0.0, 6.149], ["N", 1.621, 0.989, 9.996]]}, "atoms_between_A": [["N", 1.621, 6.923, 3.001], ["Zr", 0.0, 0.247, 3.348], ["N", 0.0, 4.198, 3.707], ["Zr", 0.0, 8.164, 4.062], ["N", 1.621, 1.482, 4.412], ["Zr", 1.621, 5.444, 4.745], ["N", 1.621, 9.406, 5.093], ["Zr", 0.0, 2.718, 5.454], ["N", 0.0, 6.667, 5.812], ["Zr", 1.621, -0.023, 6.158], ["N", 1.621, 3.947, 6.493], ["Zr", 1.621, 7.925, 6.834], ["N", 0.0, 1.212, 7.2], ["Zr", 0.0, 5.172, 7.545], ["N", 0.0, 9.161, 7.906], ["Zr", 1.621, 2.452, 8.244], ["N", 1.621, 6.418, 8.582], ["Zr", 1.621, 10.375, 9.035], ["N", 0.0, 3.71, 9.275], ["Zr", 0.0, 7.69, 9.622], ["N", 1.621, 0.904, 10.046], ["Zr", 1.621, 4.834, 10.397], ["N", 1.621, 8.893, 10.79], ["Zr", 0.0, 2.158, 10.904], ["N", 0.0, 6.141, 11.057], ["N", 1.621, 3.27, 12.298], ["Zr", 0.0, 9.908, 12.298], ["Zr", 1.621, 7.203, 12.298], ["N", 0.0, 6.141, 13.54], ["Zr", 0.0, 2.158, 13.693], ["N", 1.621, 8.893, 13.807], ["Zr", 1.621, 4.834, 14.2], ["N", 1.621, 0.904, 14.551], ["Zr", 0.0, 7.69, 14.974], ["N", 0.0, 3.71, 15.322], ["Zr", 1.621, 10.375, 15.561], ["N", 1.621, 6.418, 16.015], ["Zr", 1.621, 2.452, 16.353], ["N", 0.0, 9.161, 16.69], ["Zr", 0.0, 5.172, 17.052], ["N", 0.0, 1.212, 17.397], ["Zr", 1.621, 7.925, 17.763], ["N", 1.621, 3.947, 18.104], ["Zr", 1.621, -0.023, 18.439], ["N", 0.0, 6.667, 18.785], ["Zr", 0.0, 2.718, 19.143], ["N", 1.621, 9.406, 19.504], ["Zr", 1.621, 5.444, 19.852], ["N", 1.621, 1.482, 20.184], ["Zr", 0.0, 8.164, 20.535], ["N", 0.0, 4.198, 20.89], ["Zr", 0.0, 0.247, 21.248], ["N", 1.621, 6.923, 21.595]], "upper_crystal": {"fills_the_heights_above_A": 21.77, "vectors_A": [[3.2427, 0.0, 0.0], [1.6214, 10.6319, 0.0], [1.6214, 2.7198, 0.6993]], "atoms_A": [["Zr", 1.621, 0.0, 18.448], ["N", 1.621, -0.989, 22.294]]}}, "run_times": ["r²SCAN relaxation between two leads, in our DFT code (93 atoms): 105 s on 32 vCPUs (AMD EPYC 9755).", "r²SCAN transmission in our DFT code (139 atoms): 917 s on 32 vCPUs (AMD EPYC 9755).", "PBEsol transmission in our DFT code (139 atoms): 1,180 s on 32 vCPUs (AMD EPYC 9755).", "LAK transmission in our DFT code (139 atoms): 1,263 s on 32 vCPUs (AMD EPYC 9755)."]}